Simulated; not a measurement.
{"formula": "Ag2HgRhF8", "space_group": "P2/m", "property": "magnetic ground state among collinear orders", "method": {"name": "r²SCAN", "program": "dft", "known_error": "On oxides and halides that come out as metals without a U in our tests, it told rightly whether a magnet has a net moment or is an antiferromagnet in 25 of 44, and gave moments to 32 of 38 that have no magnetic order. Its competing phases and elements may have used any of our builds. Put on one zero, their energies agreed within 0.13 meV per atom in nine of ten, but about one magnetic run in fifty ended in another state."}, "notes": ["The moments are spins alone, and a site's is that within a sphere whose radius is about 0.4 of its atom's shortest bond. That holds only a third to three quarters of a 4d or 5d ion's spin.", "A label such as F2 counts that element's sites, in the structure's order.", "The values with spin–orbit coupling rest on a further run, with no atom moved and the spins started along c. All the others leave it out.", "Without a U, r²SCAN can turn an insulating oxide or halide with moments into a metal.", "The magnetic orders were compared without spin–orbit coupling, which is strong on Rh, and can change which is lowest.", "r²SCAN can give a metal moments that are too large, or that the real one lacks, and can choose the wrong order."], "caution": "Some of these results are doubtful; see the notes after them.", "structure": {"cell": {"a": 4.748, "b": 7.224, "c": 5.204, "beta": 94}, "sites": [["Ag", "2i", 0, 0.2598, 0], ["Hg", "1g", 0.5, 0, 0.5], ["Rh", "1h", 0.5, 0.5, 0.5], ["F", "2m", 0.1417, 0, 0.2436], ["F", "2n", 0.1588, 0.5, 0.2736], ["F", "4o", 0.3694, 0.2983, 0.7134]], "relaxed_in": "r²SCAN", "starting_structure": "a calculated one from the Alexandria database"}, "values": {"magnetic_order": "ferromagnetic", "kind_of_order_is_decided_in_this_method": false, "net_moment_μB_per_formula_unit": 1.0, "magnetisation_T": 0.065, "site_moments_μB": {"Ag": 0.16, "Rh": 0.32, "F2": 0.07}, "spin_polarisation_at_fermi_level_percent": -98, "whole_band_gap_of_the_insulating_spin_eV": 1.64, "with_spin_orbit": {"sizes_of_spin_moments_μB": {"Ag": 0.16, "Rh": 0.31}, "net_spin_moment_μB_per_formula_unit": 0.97}, "without_it_on_the_same_k_points": {"sizes_of_spin_moments_μB": {"Ag": 0.16, "Rh": 0.32}, "net_spin_moment_μB_per_formula_unit": 1.0}, "list_of_orders": [{"order": "parallel spins", "energy_meV_per_magnetic_atom": 0}, {"order": "spins opposed in none of the Rh–Rh pairs at 4.75 Å, none at 5.20 Å and all at 7.22 Å (0.1 μB on Ag)", "energy_meV_per_magnetic_atom": 0.7}, {"order": "spins opposed in all of the Rh–Rh pairs at 4.75 Å, none at 5.20 Å and all at 7.22 Å (no moment on Ag)", "energy_meV_per_magnetic_atom": 3.0}, {"order": "spins opposed in none of the Rh–Rh pairs at 4.75 Å, all at 5.20 Å and all at 7.22 Å (no moment on Ag)", "energy_meV_per_magnetic_atom": 3.2}]}, "ground_state": {"method": "r²SCAN", "program": "dft", "energy_above_hull_meV_per_atom": 13}, "notes_on_the_results": {"notes": ["By their coarse meshes of k-points, the list's energies can be several meV off.", "The polarisation is averaged over about 0.1 eV, and is negative since it favours the minority spin.", "The magnetic order is undecided, since the lowest states are too close to rank with confidence. One of them has opposed spins and no net moment, and the values are for another.", "This is the lowest state found from 23 collinear starts. The list's distances and energies, per Ag or Rh atom, are from rougher runs with fewer k-points, on the structure relaxed from parallel spins. With the full k-points, and relaxed only where that promised a gain, the best other state lies 0.7 meV per Ag or Rh atom higher. The list leaves out further states, from +4.1 up.", "The ground state's Fermi level lies about 0.4 eV below a gap of about 1.1 eV, with 1 hole between them for every 12 atoms. It is a half-metal, with its gap in the majority spin."]}}